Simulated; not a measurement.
{"formula": "Ca3Ni6PtC2", "space_group": "R-3m", "property": "optical response and colour of a metal", "method": {"name": "r²SCAN", "program": "dft", "known_error": "In our tests on 21 metals, its reflectance near 633 nm missed the measured one by 4 percentage points in the median, but by 19 to 28 in copper, TiN and AuAl₂, and in an earlier test by 38 in VN."}, "notes": ["The spectrum is that of independent particles, without local fields or spin–orbit coupling. The free electrons' damping isn't calculated, but taken as 0.1 eV. The transitions between bands are smeared by 0.1 eV, and their lifetimes, which would smooth peaks and dips, are left out.", "A reflectance is a flat surface's at normal incidence, and the colour is that of its mirror reflection in daylight. They and ε are means over polarisations. The film is free-standing and has that mean ε, and the sunlight is AM1.5G. The sphere is far smaller than the wavelength, and a value for a range is a mean over photon energy.", "The lowest plasmon is taken as the first energy at which ε₁ rises through zero with an ε₂ under 2, or under 5 if that zero is sharp."], "values": {"unscreened_plasma_energy_of_free_electrons_eV": 2.1, "polarisation_of_plasmon_and_onset": "none, as they are those of the mean ε", "lowest_plasmon_eV": null, "interband_onset_eV": null, "reflectance_percent": {"450 nm": 45, "550 nm": 53, "633 nm": 53, "650 nm": 53}, "permittivity_at_633_nm": {"ε1": -0.16, "ε2": 19}, "interband_ε2": {"0.5 eV": 66, "0.75 eV": 43, "1 eV": 26, "1.25 eV": 27, "1.5 eV": 26, "2 eV": 19, "3 eV": 11, "5 eV": 6.6}, "plasmonic_quality_−ε1/ε2_at_633_nm": 0.01, "colour_CIELAB": {"L*": 77, "a*": -1, "b*": 7, "C*": 7}, "sunlight_absorbed_by_an_opaque_piece_percent": 46, "daylight_through_a_10_nm_film_percent": 28, "width_of_hyperbolic_range_eV": 0.0, "absorption_of_a_small_sphere_in_water_um2_per_um3": {"400 to 700 nm": 19, "700 to 1350 nm": 5.5}, "mean_interband_ε2_from_800_to_2500_nm": 35}, "structure": {"cell": {"a": 5.141, "c": 21.063}, "sites": [["Ca", "3a", 0, 0, 0], ["Ca", "6c", 0, 0, 0.146], ["Ni", "18h", 0.1642, 0.8358, 0.3928], ["Pt", "3b", 0, 0, 0.5], ["C", "6c", 0, 0, 0.3306]], "relaxed_in": "r²SCAN", "starting_structure": "a guess, made by putting other elements into another crystal's structure, and relaxing or resizing it with learned potentials"}, "ground_state": {"method": "r²SCAN", "program": "dft", "energy_above_hull_meV_per_atom": 0, "magnetic_order": "none"}, "notes_on_the_results": {"notes": ["The free electrons' plasma energy is 2.10 eV (2.1 across c and 2.2 along c). The mean ε₁ first rises through zero at 0.21 eV, but with an ε₂ of 113 that is too damped to count as a plasmon. The mean ε has no plasmon up to 24 eV.", "The mean ε₂ of the transitions between bands is already over 1 at 0.3 eV, the lowest energy that is looked at, so no onset is given.", "At 633 nm, by axis, ε is 2.1 + 18i across c and −4.7 + 22i along c. Depending on the polarisation, it reflects 50% across c and 59% along c, a contrast of 10 points by the unrounded values.", "The absorption of a small sphere of it in water has no strong, clear peak between 0.5 and 5 eV, but rises to 73 μm² per μm³ by 5 eV. The sphere's plasmon needs ε₁ near −3.5 and a small ε₂.", "From 2.79 eV to 4.51 eV, ε₁ is negative for one polarisation and positive for another, and that is the widest of several such stretches. But to count as hyperbolic it has to be larger in size than ε₂ in both, and no such range is 0.05 eV wide. Within that stretch it comes nearest at 4.20 eV, where ε is 1.5 + 8.1i across c and −1.9 + 8.0i along c."]}, "run_times": {"this_property": ["r²SCAN single point with independent-particle optics (12 atoms, 392 k-points, 184 bands, k·p interpolation between the k-points): 2.6 min on 4 vCPUs (AMD EPYC)."]}}